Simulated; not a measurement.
{"formula": "BiSb7Te12", "space_group": "C2/m", "property": "point defect", "of": {"defect": "Te on Bi's site"}, "method": {"name": "HSE06 supercell at one k-point, with the atoms held where r²SCAN+rVV10 left them after a search in PBEsol, and corrected for its size", "program": "VASP 6.6.1, with our DFT code for the band gap and the permittivities, our DFT code for the step to the valence-band top, and pydefect 0.10.1 for the correction", "known_error": "This sort of defect wasn't checked systematically, but donors' levels deeper than 0.1 eV were 0.3 eV from measured ones on average, and anion vacancies' 0.5 eV. Any check of this hybrid's levels against measurement, here or in the notes, used r²SCAN's step from the supercell's highest filled level to the valence-band top. None was repeated with the hybrid's own step, which is used here. That step is calculated in our DFT code, and is taken to be the same in VASP."}, "notes": ["Only the nearest neighbours are listed, so longer bonds may be left out.", "The remaining notes are on the crystal's structure and ground state.", "The ground state's band edges weren't searched for again with spin–orbit coupling, so its gap with that may be too wide. The ground state's two gaps alone don't show whether spin–orbit coupling has inverted the bands.", "Without spin–orbit coupling, the gap in r²SCAN+rVV10 of a compound of Pb, Bi or Po can be far wider than the real one, as it is in PbTe and Bi₂Te₃.", "With spin–orbit coupling a gap in r²SCAN+rVV10 is usually too narrow, unless the bands are inverted, so it needn't be nearer the real one than the gap without."], "structure": {"cell": {"a": 14.898, "b": 17.192, "c": 11.474, "beta": 115.62}, "sites": [["Bi", "4i", 0.1035, 0, 0.8066], ["Sb", "4i", 0.3949, 0, 0.1879], ["Sb", "8j", 0.1004, 0.2498, 0.8055], ["Sb", "8j", 0.146, 0.375, 0.1919], ["Sb", "8j", 0.1477, 0.1257, 0.1908], ["Te", "2a", 0, 0, 0], ["Te", "2b", 0, 0.5, 0], ["Te", "4g", 0, 0.2499, 0], ["Te", "4i", 0.2198, 0, 0.6411], ["Te", "4i", 0.2852, 0, 0.3531], ["Te", "8j", 0.0341, 0.3754, 0.3547], ["Te", "8j", 0.0393, 0.1284, 0.3591], ["Te", "8j", 0.215, 0.2503, 0.6455], ["Te", "8j", 0.2491, 0.3741, -0.0004]], "relaxed_in": "r²SCAN+rVV10", "starting_structure": "an ordered model of a disordered alloy, made by putting other elements into a structure from the Materials Project or the Crystallography Open Database and relaxing it with the learned potential PET-OMat"}, "values": {"host_band_gap_eV": 0.48, "stable_charges": [1, -1], "further_charges_may_be_stable": true, "transition_levels": [{"charges": "+1/-1", "above_valence_band_eV": 0.23, "below_conduction_band_eV": 0.26}]}, "ground_state": {"method": "r²SCAN+rVV10", "program": "our DFT code", "energy_above_hull_meV_per_atom": 0, "magnetic_order": "none"}, "notes_on_the_results": {"notes": ["Charges from +1 to −1 were calculated, in a supercell of 80 atoms whose images lie 13.7 Å apart. There, at one mean-value k-point, away from Γ, VASP relaxed eleven defect structures with PBEsol, and then, with r²SCAN+rVV10, the best at each charge that the defect held. A relaxation stops, often at its first step in the second functional, once it is predicted to gain under 4 meV more in the first or 8 meV in the second, and that gain is counted. One that runs out of steps may have up to 50 meV left. The size correction (after Kumagai and Oba) uses a static permittivity of 24 to over 200 by axis, from our DFT code's perturbation theory with r²SCAN. That functional gives this crystal a direct gap of only 0.34 eV, so the permittivity is a rough one, from a coarse k-mesh that avoids the points of high symmetry.", "VASP then ran HSE06 on three of the defect's structures and on the perfect cell, with the atoms held. Those are the states that were stable in r²SCAN or might become so, and the hybrid hasn't tested any other charge. The valence-band top is the perfect cell's highest level, moved by HSE06's own step from its k-point to the true top, and the gap of 0.5 eV is HSE06's by our DFT code. These values leave out spin–orbit coupling, which narrows the ground state's gap by 0.14 eV. The step from the perfect cell's highest filled level to the valence-band top is 0.26 eV, by two HSE06 runs in our DFT code on r²SCAN+rVV10's structures: the perfect supercell at its one k-point, and the crystal's own cell on a k-mesh. Having only one k-point shifts that level, usually downwards through the exact exchange, and counting the step from it cancels that error.", "As the Fermi level rises through the gap, the defect's charge goes from +1 to −1. (+1/−1) lies 0.23 eV above the valence-band top and 0.26 eV below the conduction-band bottom. It takes more than one electron at once, but there the charge 0 lies 0.06 eV higher, so near that a negative U isn't shown.", "Counting from the valence-band top, the study from r²SCAN+rVV10's energies, in the same gap, has (+1/−1) at 0.28 eV.", "At a charge of +1, it has 6 Te at 3.01 to 3.15 Å, where Bi had 6 Te at 3.07 to 3.20 Å. At a charge of −1, it has 5 Te at 2.89 to 3.32 Å, where Bi had 6 Te at 3.07 to 3.20 Å (of which 1 Te is now 3.55 Å away)."]}, "run_times": {"this_property": ["Our DFT code, r²SCAN single point (40 atoms, 8 k-points): 31 s on 4 vCPUs (Intel Xeon).", "Our DFT code, r²SCAN single point (40 atoms, 36 k-points): 30 s on 16 vCPUs (AMD EPYC).", "Our DFT code, r²SCAN single point with band energies, 4 runs (40 atoms, 3×3×3 k-mesh): from 37 s (bands at 30 k-points) to 77 s (bands at 59 k-points) on 16 vCPUs (AMD EPYC), summing to 3.2 min.", "Our DFT code, r²SCAN single point with band energies (40 atoms, 18 k-points, bands at 4 k-points): 75 s on 4 vCPUs (Intel Xeon 6975P-C).", "Our DFT code, HSE06 single point with band energies (40 atoms, 4 k-points, bands at 5 k-points): 10 min on 32 vCPUs (AMD EPYC).", "Our DFT code, r²SCAN DFPT permittivity and Born charges with their ground state (40 atoms, 9 k-points): 3.4 min on one H100 GPU.", "Our DFT code, r²SCAN DFPT Γ-point phonons with their ground state (40 atoms, 9 k-points): 11 s on one H100 GPU.", "pydefect, finite-size charge corrections, 12 runs: 2 to 4 s each on 4 vCPUs (AMD EPYC), summing to 39 s.", "Our DFT code, HSE06 single point of the perfect supercell for the step to the valence-band top (80 atoms, 1 k-point): 28 s on 16 vCPUs (Intel Xeon).", "Our DFT code, HSE06 single point with band edges for the step to the valence-band top (40 atoms, 27 k-points): 86 s on 16 vCPUs (Intel Xeon).", "Its runs, timed or not, include those on the perfect crystal, and the semilocal search for the defect's structures."]}}